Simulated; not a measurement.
{"formula": "CaSeO3", "space_group": "P2_1", "property": "Bader charges", "method": {"name": "r²SCAN, with Bader's analysis of the density", "program": "our DFT code", "known_error": "In our tests on over 100 crystals, our DFT code's and VASP's mean charges of an element differed by 0.01 e in the median, and by about 0.3 e at most, in perchlorates, where our DFT code's match a calculation with all the electrons."}, "notes": ["Sites are numbered by element in the order of the structure's list, and are given only where an element's atoms differ by 0.05 e or more.", "A Bader charge is not an oxidation state: in a salt it's usually smaller, and in an alloy it also counts how the atoms share the space.", "Our own script averages the atoms' charges, and gives any maximum of the density on a bond between two like atoms of a non-metal or metalloid to those atoms.", "The remaining notes are on the crystal's structure and ground state.", "The gap in r²SCAN is typically 20 to 30% too narrow, by our tests."], "caution": "The crystal's structure or ground state is in some doubt; see the notes after the results.", "structure": {"cell": {"a": 8.577, "b": 5.586, "c": 11.194, "beta": 110.32}, "sites": [["Ca", "2a", 0.0029, 0, 0.1363], ["Ca", "2a", 0.0215, 0.051, 0.614], ["Ca", "2a", 0.2971, 0.0109, 0.9523], ["Se", "2a", 0.2277, 0.5137, 0.1637], ["Se", "2a", 0.2843, 0.0666, 0.4697], ["Se", "2a", 0.3206, 0.5651, 0.7674], ["O", "2a", 0.0564, 0.5747, 0.2012], ["O", "2a", 0.1604, 0.2817, 0.0579], ["O", "2a", 0.1643, 0.7565, 0.7657], ["O", "2a", 0.1661, 0.8385, 0.4928], ["O", "2a", 0.1779, 0.2916, 0.5104], ["O", "2a", 0.1987, 0.7396, 0.0552], ["O", "2a", 0.2285, 0.0867, 0.3106], ["O", "2a", 0.2318, 0.3095, 0.7995], ["O", "2a", 0.4565, 0.653, 0.9119]], "relaxed_in": "r²SCAN", "starting_structure": "a calculated one from the Alexandria database"}, "values": {"mean_charges_e": {"Ca": 1.65, "Se": 2.06, "O": -1.24}, "charges_of_unlike_sites_e": {"O1": -1.22, "O2": -1.24, "O3": -1.24, "O4": -1.24, "O5": -1.23, "O6": -1.26, "O7": -1.21, "O8": -1.25, "O9": -1.24}, "mean_basin_volumes_Å3": {"Ca": 12.1, "Se": 19.3, "O": 16.3}}, "ground_state": {"method": "r²SCAN", "program": "our DFT code", "energy_above_hull_meV_per_atom": 14, "magnetic_order": "none"}, "notes_on_the_results": {"notes": ["The basins leave out 4% of the cell, where the density is under 0.001 electrons per bohr³.", "The remaining notes are on the crystal's structure and ground state.", "The crystal lies 14 meV per atom above another structure of this formula, one from the Materials Project in space group P2_1/c."]}, "run_times": {"this_property": ["Our DFT code, r²SCAN single point with Bader charges (30 atoms, 96 k-points): 35 s on 16 vCPUs (AMD EPYC)."]}}